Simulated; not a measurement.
{"step": "Al(CH3CH(CH2)CH3)Cl* → Al(CH3CH(CH2)CH3)* + Cl*", "abbreviations": {"CH3CH(CH2)CH3": "isobutyl, C4H9"}, "face": "θ-CuAl₂(001)", "about": "Part of a network of reactions for the thermal atomic layer deposition of CuAl2 on itself. The slab was cut from the crystal at rev-vdW-DF2's lattice (a = 6.044, c = 4.870 Å), and is 7.1 Å thick, with its lowest 55% of atoms held and Al outermost. In rev-vdW-DF2 it had the lowest surface energy of 29 endings of 9 low-index faces that aren't polar, each in its smallest cell, at chemical potentials midway between those of the film's equilibria with its two neighbouring solids. In rev-vdW-DF2's tests of this slab with Cl, CO and an adatom, a finer k-mesh than the energies' moved an energy of adsorption by up to 0.07 eV (5.8%), a wider cell (where the site was the same) by 0.02 eV (1.8%), and more held layers by 0.10 eV (8.0%), where the percentages are of those energies' mean size. The film is taken to be this form of the crystal, though it may grow in another, or be amorphous.", "method": "Plane-wave PAW DFT in our DFT code. rev-vdW-DF2 made the structures and vibrations, from starts that learned potentials proposed, and r²SCAN+rVV10, optB88-vdW and RPBE are single points on those structures. optB88-vdW is close kin to rev-vdW-DF2, so their agreement shows little, and RPBE has no dispersion, so it binds large fragments too weakly. A star marks what is adsorbed. Each fragment is alone in its cell on a clean face, where a film that grows is crowded and rough. Energies are electronic, with no zero-point energy unless they say so. The slab is Al64Cu24, with its lowest 48 atoms held, in a cell of 1.46 nm² by 27.5 Å, with a dipole correction. Its k-mesh is 3×3 for structures and 3×3 for energies, which are extrapolated from a Gaussian smearing of 0.2 eV. Each energy had a search for lower electronic states. rev-vdW-DF2's also tested for a magnet, and the other methods have spin only where it found one. Wavenumbers are with the slab held still, so by the reduced mass the stretch of a bond to one of its atoms is too low, by up to about half where that atom is much the lighter. Reactants and products are each at their lowest found, and apart, from runs that aren't among those timed here. Atoms count as bonded within 1.22 times the sum of their covalent radii plus 0.1 Å, and hollows of different stacking aren't told apart.", "search": "The learned potential PET-MAD began 18 scans and 40 guesses with the bonds half made, and refined the lowest, which it also tried at 24 other places. Another learned potential climbed from 32 copies of the lowest tops. DFT tried 5 of the lowest paths, and a lower one may exist. Moves between sites and conformers are taken to be faster than the step. One calculator jumped between all these structures, which is the likely cause of any warning on its trajectory's energy.", "known_errors": ["Against 15 barriers of small molecules on Ru, Rh, Ir and NiAl, derived from measurements (three are those of functionals that match molecular beams, one of them RPBE), the mean absolute error was 0.41 eV (46% of the mean size) in rev-vdW-DF2, 0.50 (55%) in r²SCAN+rVV10, 0.35 (39%) in optB88-vdW and 0.16 (18%) in RPBE. On average rev-vdW-DF2 put the 7 from the gas 0.56 eV (77%) too low, the 5 splittings on the surface 0.29 eV (31%) too low and the 3 recombinations 0.28 eV (22%) too high. In rev-vdW-DF2, 29 differences between them of over 0.2 eV (0.87 on average) were 58% off, and 86% had the right sign. So rev-vdW-DF2 missed our pass mark (0.2 eV and 25%, with differences under 50% off and 85% right in sign). RPBE met it. Trends between faces are barely tested. No measured case had a halogen, a precursor or a large ligand, or was on Mo or a silicide.", "In all 26 whole reactions that were checked against tabulated enthalpies (of metal halides, carbonyls and RuO₄), all four methods put the way from the gaseous precursor to the film too far uphill, by a mean 1.6 to 1.9 eV a molecule (47% to 57% of the mean size). Their spread doesn't show this error, and how it's shared among the steps is unknown.", "A random 162 steps were searched again on PET-MAD alone, about three times as hard and from another seed. In rev-vdW-DF2 its top was over 0.1 eV lower (about 14% of a typical barrier) in 24, and that much higher in 11. Only 10 of the lower ones were converged saddles that lead to the products, and those were at most 0.5 eV lower.", "As a test of the program alone, VASP made r²SCAN+rVV10 single points on the same structures for 1099 steps of smaller fragments without spin. Its barriers differed from our DFT code's by a mean 0.004 eV (0.6% of their mean size), and by at most 0.03."], "outcome": "The top is a saddle that was converged on DFT's forces, with a negative curvature along its mode. DFT relaxations from its two sides gave the structures before and after it. Those could stop at 0.05 eV/Å, so either may be a shelf and no true minimum.", "top_above_the_reactants_eV": {"rev-vdW-DF2": 0.43, "r²SCAN+rVV10": 0.44, "optB88-vdW": 0.5, "RPBE": 0.38, "range": "0.12 eV, 27% of their mean size (0.07 eV without RPBE)"}, "reaction_energy_eV": {"rev-vdW-DF2": 0.27, "r²SCAN+rVV10": 0.25, "optB88-vdW": 0.36, "RPBE": 0.13, "range": "0.23 eV, 91% of their mean size (0.11 eV without RPBE)", "signs": "agree"}, "rates": {"about": "By transition-state theory, at kT/h over the highest in free energy of the top and the two sides, with no tunnelling, diffusion or count of equivalent paths. Where two fragments meet, a constant is per site, and is to be multiplied by both coverages. The adsorbate's atoms vibrate harmonically on a rigid slab, with imaginary modes and those under 50 cm⁻¹ raised to that, which understates the entropy of what is loosely bound.", "°C": [200, 300, 400], "forward": {"rev-vdW-DF2_zero_point_change_to_the_top_eV": -0.02, "rev-vdW-DF2_prefactor_over_the_top_at_300_°C_per_s": "8.4e+12", "log10_rate_constant_per_s": {"rev-vdW-DF2": [8.5, 9.3, 9.8], "r²SCAN+rVV10": [8.4, 9.2, 9.8], "optB88-vdW": [7.7, 8.7, 9.3], "RPBE": [9.0, 9.7, 10.2], "range": [1.3, 1.0, 0.9], "range_without_RPBE": [0.8, 0.6, 0.5]}}, "backward": {"rev-vdW-DF2_zero_point_change_to_the_top_eV": -0.01, "rev-vdW-DF2_prefactor_over_the_top_at_300_°C_per_s": "1.7e+12", "log10_rate_constant_per_s": {"rev-vdW-DF2": [10.6, 10.9, 11.1], "r²SCAN+rVV10": [10.3, 10.6, 10.9], "optB88-vdW": [10.8, 11.1, 11.2], "RPBE": [9.6, 10.1, 10.4], "range": [1.2, 1.0, 0.8], "range_without_RPBE": [0.5, 0.5, 0.3]}}}, "in_rev-vdW-DF2": {"apart": {"Al(CH3CH(CH2)CH3)Cl*": "Al to 2 Al; Cl to 1 Al", "Al(CH3CH(CH2)CH3)*": "Al to 4 Al and 1 Cu", "Cl*": "Cl to 1 Al"}, "along_the_path": {"before": {"eV_against_the_top_on_the_structures_mesh": -0.27, "parting_Al1–Cl15_Å": 2.35, "bonded": "Al to 3 Al; Cl to 1 Al"}, "top": {"eV_against_the_top_on_the_structures_mesh": 0.0, "parting_Al1–Cl15_Å": 3.06, "bonded": "Al to 2 Al and 1 Cu; Cl to 1 Al"}, "after": {"eV_against_the_top_on_the_structures_mesh": -0.16, "parting_Al1–Cl15_Å": 4.45, "bonded": "Al to 4 Al and 1 Cu; Cl to 1 Al"}}, "at_the_top": {"bonds_to_the_slab_Å": {"Al1–Al(s)": [2.54, 2.56], "Al1–Cu(s)": [2.86], "Cl15–Al(s)": [2.23]}, "own_bonds_Å": {"Al1–C2": 1.99, "C2–C5": 1.54, "C5–C7": 1.53, "C5–C11": 1.53}, "bader_charge_e": "not given, as its basins were doubtful", "work_function_eV": {"clean": 4.06, "with_it": 4.24}, "d_band_centre_of_the_bonded_atoms_when_clean_eV": -3.8, "largest_move_of_a_slab_atom_Å": 0.36, "wavenumbers_cm-1": "81i 33 47 51 65 69 101 133 165 230 233 260 265 342 372 416 611 632 801 893 929 937 989 1042 1135 1150 1180 1288 1297 1345 1363 1384 1425 1435 1446 1450 2801 2896 2909 2929 2941 2968 2989 2993 3001", "structure_Å": "Al1 0.00 0.00 1.68; C2 0.80 -0.53 3.41; H3 0.12 -0.17 4.21; H4 1.73 0.07 3.51; C5 1.11 -2.02 3.63; H6 1.71 -2.38 2.77; C7 1.94 -2.24 4.89; H8 2.19 -3.31 5.03; H9 2.89 -1.68 4.85; H10 1.39 -1.91 5.78; C11 -0.17 -2.86 3.67; H12 -0.76 -2.74 2.74; H13 0.05 -3.93 3.80; H14 -0.81 -2.54 4.51; Cl15 -2.80 0.88 2.52; Cu(s) 1.13 -0.38 -0.92; Al(s) -1.14 -1.41 -0.14; Al(s) 0.24 1.96 0.07; Al(s) -2.88 0.71 0.30"}}, "run_times": ["a search for a fragment's poses with the learned potential PET-MAD (103 atoms): 1,243 s on 16 vCPUs (Intel Xeon).", "a search for a step's saddles with the learned potential PET-MAD (103 atoms): 1,513 s on 16 vCPUs (Intel Xeon).", "rev-vdW-DF2 search for a saddle and its ends in our DFT code, with the learned potential PET-MAD choosing the steps, 2 runs (103 atoms): 950 to 1,808 s each on 16 vCPUs (AMD EPYC, Intel Xeon).", "rev-vdW-DF2 relaxation of a slab in our DFT code (88 atoms): 45 s on 16 vCPUs (AMD EPYC).", "rev-vdW-DF2 single point on a slab in our DFT code, with a search for lower electronic states, 3 runs (88 to 103 atoms): 40 to 271 s each on 16 vCPUs (AMD EPYC).", "r²SCAN+rVV10 single point on a slab in our DFT code, with a search for lower electronic states, 2 runs (88 to 103 atoms): 124 to 215 s each on 16 vCPUs (AMD EPYC).", "optB88-vdW single point on a slab in our DFT code, with a search for lower electronic states, 2 runs (88 to 103 atoms): 56 to 62 s each on 16 vCPUs (AMD EPYC).", "RPBE single point on a slab in our DFT code, with a search for lower electronic states, 2 runs (88 to 103 atoms): 32 to 172 s each on 16 vCPUs (AMD EPYC, Intel Xeon).", "searches for saddles and their ends with a learned potential, and not DFT (103 atoms): 12 s on one shared H100.", "rev-vdW-DF2 force constants of an adsorbate by finite differences in our DFT code, 3 runs (103 atoms): 806 to 1,938 s each on 16 vCPUs (AMD EPYC, Intel Xeon)."]}